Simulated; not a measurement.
{"formula": "TlAg2TeBr8", "space_group": "P2/m", "property": "plasma frequency and Fermi velocity", "method": {"name": "r²SCAN+rVV10", "program": "The DFT code and BoltzTraP2 26.3.1", "known_error": "In our tests on 28 metals, its plasma frequencies missed the measured ones by 13% in the median and were mostly too high, most of all in the magnets Fe and FeSn, at 1.7 and 2.6 times the measured."}, "notes": ["BoltzTraP2 interpolated the bands from 771 irreducible k-points. The sums over the Fermi surface are at 300 K, without spin–orbit coupling. The plasma frequency is Drude's, unscreened. All electrons are taken to have one mean free path λ, which isn't calculated. Correlations that make electrons heavier are left out."], "caution": "Some of these results are doubtful; see the notes after them.", "values": {"plasma_frequency_eV": 1.81, "rms_fermi_velocity_1e5_m_per_s": 5.05, "resistivity_times_mean_free_path_1e-16_ohm_m2": 77.6, "lowest_plasma_frequency_eV": 0.17, "highest_plasma_frequency_eV": 3.08, "resistivity_times_mean_free_path_along_best_axis_1e-16_ohm_m2": 26.8, "resistivity_times_mean_free_path_along_worst_axis_1e-16_ohm_m2": null}, "structure": {"cell": {"a": 6.417, "b": 8.546, "c": 6.752, "beta": 92.93}, "sites": [["Tl", "1a", 0, 0, 0], ["Ag", "2l", 0.5, 0.2482, 0.5], ["Te", "1b", 0, 0.5, 0], ["Br", "2m", 0.2899, 0, 0.3316], ["Br", "2n", 0.2579, 0.5, 0.3371], ["Br", "4o", 0.2442, 0.2787, 0.8329]], "relaxed_in": "r²SCAN+rVV10", "starting_structure": "a calculated one from the Alexandria database"}, "ground_state": {"method": "r²SCAN+rVV10", "program": "dft", "energy_above_hull_meV_per_atom": 63, "magnetic_order": "none"}, "notes_on_the_results": {"notes": ["The plasma frequency is 3.08 eV along [101], 0.53 along b and 0.17 at 3° from [10−1], with a root mean square of 1.81. On their own k-mesh, these sums have 0.15 states per eV and atom at the Fermi level.", "The resistivity times λ is 26.8 × 10⁻¹⁶ Ω m² along [101], 886 along b and 5900 at 3° from [10−1], with a harmonic mean of 77.6. A product of over 999 isn't given as a value, since it is only rough, and the k-mesh's noise can make it far too low.", "A plasma frequency under 0.2 eV may be mostly the k-mesh's noise.", "Its free electrons move almost only along one direction. Such a metal often opens a gap by a Peierls distortion, which needs a larger cell or less symmetry than the relaxation allows.", "The remaining notes are on the crystal's structure and ground state.", "The crystal's relaxation moved far from the starting structure.", "The crystal's relaxation began in space group P-1 with 12 atoms in the primitive cell, and ended within 0.03 Å of the higher symmetry of space group P2/m.", "The ground state's Fermi level lies about 0.5 eV below a gap of about 0.5 eV, with 1 hole between them for every 12 atoms.", "In our runs, under 1% of the halogen-rich crystals that began from a measured structure were metals without moments. So the real crystal may distort, split its valences or take moments, and have a gap, though HSE06 seldom opened one in such a metal's own structure."]}, "run_times": {"this_property": ["r²SCAN+rVV10 single point with band energies, 5 runs (12 atoms, 126 k-points): from 20 s (bands at 276 k-points) to 45 s (bands at 320 k-points) on 16 vCPUs (Intel Xeon), summing to 2.9 min.", "BoltzTraP2, band interpolation and Boltzmann transport, 3 runs (12 atoms, 2 bands): from 1 s (101 irreducible k-points) to 4 s (771 irreducible k-points) on 4 vCPUs (AMD EPYC), summing to 7 s.", "Together these used 46 vCPU-minutes."]}}